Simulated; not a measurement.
{"formula": "RbLi(NH2)2", "space_group": "Pnma", "property": "phonon spectrum", "method": {"name": "harmonic phonons by finite displacements in r²SCAN+rVV10", "program": "The DFT code for the forces and phonopy 4.13 for the interpolation, with our own scripts for the force constants and sums", "known_error": "In our tests of r²SCAN on insulators without moments, the highest optical frequency at Γ, without any longitudinal shift, was typically 1.3% from the measured one (91 crystals) and the entropy at 298 K 1.2% (62), with nine in ten within about 6 and 4%, but one soft polar mode was 30% too low."}, "notes": ["The force constants are from frozen waves at 8 distinct wavevectors, on a superlattice that is at least 7 Å across.", "The LO–TO splitting is from Born charges and ε∞ found by perturbation theory with r²SCAN.", "The sums over the modes are given whether or not the crystal survives to each temperature, and leave out anharmonicity and thermal expansion.", "An instability between the calculated wavevectors could be missed, as could a weak one to a uniform strain.", "The Debye temperature is that of a Debye spectrum with the same mean frequency, and can lie far from the usual one, which rests on the sound waves.", "The dispersion's lines are in the reciprocal axes of the conventional cell, and run from Γ up to the wave that doubles the primitive cell. A point with * is interpolated, which is least sure for the lowest branches, and can make a real mode imaginary. At ζ = 0 the longitudinal modes have their shift for that direction. On a superlattice under 10 Å across, a low mode with * can be off by half or more, as one was in our test of HfVGe. Only the lowest and the highest modes are listed, and … stands for the rest.", "Wavevectors q are in the reciprocal axes of the conventional cell.", "The remaining notes are on the crystal's structure and ground state.", "The gap in r²SCAN+rVV10 is typically 20 to 30% too narrow, by our tests."], "caution": "Some of these results are doubtful; see the notes after them.", "values": {"has_imaginary_modes": false, "highest_frequency_cm-1": 3450, "optical_frequencies_at_gamma_cm-1": [56, 57, 57, 59, 64, 70, 71, 86, 89, 89, 102, 106, 113, 119, 124, 131, 145, 153, 153, 162, 175, 197, 199, 200, 200, 202, 211, 213, 223, 272, 274, 275, 275, 283, 298, 306, 308, 326, 335, 347, 353, 359, 366, 392, 393, 394, 394, 415, 418, 430, 443, 467, 471, 505, 513, 569, 582, 595, 596, 597, 602, 620, 628, 640, 680, 738, 747, 750, 752, 1555, 1561, 1565, 1572, 1604, 1608, 1608, 1616, 3346, 3346, 3348, 3348, 3371, 3371, 3376, 3377, 3434, 3435, 3442, 3442, 3444, 3444, 3445, 3446], "frequencies_at_zone_boundary_cm-1": {"q = (0, 0, 1/2)": [35, 35, 38, 38, 49, 49, 62, 62, 66, 66, 91, 91, 95, 95, 113, 113, 121, 121, 148, 148, 158, 158, 176, 176, 187, 187, 202, 202, 214, 214, 222, 222, 275, 275, 275, 275, 293, 293, 306, 306, 331, 331, 349, 349, 362, 362, 393, 393, 394, 394, 418, 418, 438, 438, 469, 469, 508, 508, 575, 575, 596, 596, 615, 615, 624, 624, 674, 674, 742, 742, 751, 751, 1558, 1558, 1568, 1568, 1606, 1606, 1614, 1614, 3347, 3347, 3349, 3349, 3371, 3371, 3376, 3376, 3434, 3434, 3443, 3443, 3444, 3444, 3446, 3446], "q = (1/2, 0, 1/2)": [38, 38, 46, 46, 56, 56, 57, 57, 76, 76, 89, 89, 94, 94, 112, 112, 126, 126, 144, 144, 155, 155, 161, 161, 170, 170, 208, 208, 211, 211, 236, 236, 267, 267, 271, 271, 285, 285, 315, 315, 331, 331, 348, 348, 360, 360, 394, 394, 395, 395, 422, 422, 451, 451, 483, 483, 544, 544, 554, 554, 607, 607, 612, 612, 621, 621, 628, 628, 743, 743, 751, 751, 1560, 1560, 1566, 1566, 1606, 1606, 1615, 1615, 3347, 3347, 3348, 3348, 3371, 3371, 3377, 3377, 3434, 3434, 3443, 3443, 3445, 3445, 3445, 3445], "q = (1/2, 0, 0)": [42, 42, 51, 51, 53, 53, 61, 61, 73, 73, 80, 80, 91, 91, 113, 113, 124, 124, 140, 140, 155, 155, 169, 169, 171, 171, 207, 207, 212, 212, 239, 239, 261, 261, 272, 272, 287, 287, 314, 314, 331, 331, 347, 347, 361, 361, 393, 393, 395, 395, 422, 422, 452, 452, 484, 484, 546, 546, 555, 555, 601, 601, 607, 607, 613, 613, 646, 646, 741, 741, 752, 752, 1559, 1559, 1568, 1568, 1605, 1605, 1616, 1616, 3347, 3347, 3348, 3348, 3371, 3371, 3377, 3377, 3434, 3434, 3442, 3442, 3444, 3444, 3445, 3445], "q = (0, 1/2, 0)": [60, 60, 62, 62, 71, 71, 77, 77, 86, 86, 98, 98, 156, 156, 163, 163, 174, 174, 186, 186, 200, 200, 204, 204, 235, 235, 237, 237, 256, 256, 262, 262, 295, 295, 302, 302, 320, 320, 322, 322, 356, 356, 360, 360, 384, 384, 391, 391, 434, 434, 440, 440, 454, 454, 456, 456, 505, 505, 511, 511, 601, 601, 606, 606, 680, 680, 703, 703, 777, 777, 806, 806, 1513, 1513, 1513, 1513, 1596, 1596, 1599, 1599, 3345, 3345, 3346, 3346, 3369, 3369, 3369, 3369, 3442, 3442, 3442, 3442, 3450, 3450, 3450, 3450], "q = (0, 1/2, 1/2)": [60, 60, 62, 62, 71, 71, 77, 77, 86, 86, 98, 98, 158, 158, 163, 163, 176, 176, 184, 184, 195, 195, 210, 210, 230, 230, 240, 240, 259, 259, 260, 260, 297, 297, 300, 300, 319, 319, 323, 323, 358, 358, 360, 360, 380, 380, 393, 393, 435, 435, 438, 438, 450, 450, 459, 459, 504, 504, 512, 512, 602, 602, 605, 605, 687, 687, 696, 696, 778, 778, 806, 806, 1513, 1513, 1513, 1513, 1596, 1596, 1599, 1599, 3345, 3345, 3346, 3346, 3369, 3369, 3369, 3369, 3442, 3442, 3442, 3442, 3449, 3449, 3450, 3450], "q = (1/2, 1/2, 1/2)": [62, 62, 62, 62, 73, 73, 73, 73, 92, 92, 92, 92, 157, 157, 157, 157, 182, 182, 182, 182, 205, 205, 205, 205, 237, 237, 237, 237, 257, 257, 257, 257, 302, 302, 302, 302, 322, 322, 322, 322, 356, 356, 356, 356, 392, 392, 392, 392, 431, 431, 431, 431, 442, 442, 442, 442, 513, 513, 513, 513, 622, 622, 622, 622, 677, 677, 677, 677, 792, 792, 792, 792, 1512, 1512, 1512, 1512, 1598, 1598, 1598, 1598, 3346, 3346, 3346, 3346, 3369, 3369, 3369, 3369, 3442, 3442, 3442, 3442, 3450, 3450, 3450, 3450], "q = (1/2, 1/2, 0)": [62, 62, 62, 62, 73, 73, 73, 73, 92, 92, 92, 92, 157, 157, 157, 157, 182, 182, 182, 182, 205, 205, 205, 205, 237, 237, 237, 237, 257, 257, 257, 257, 302, 302, 302, 302, 322, 322, 322, 322, 356, 356, 356, 356, 393, 393, 393, 393, 431, 431, 431, 431, 442, 442, 442, 442, 513, 513, 513, 513, 620, 620, 620, 620, 677, 677, 677, 677, 792, 792, 792, 792, 1512, 1512, 1512, 1512, 1598, 1598, 1598, 1598, 3345, 3345, 3345, 3345, 3369, 3369, 3369, 3369, 3442, 3442, 3442, 3442, 3450, 3450, 3450, 3450]}, "dispersion_cm-1": {"(ζ, 0, 0)": {"ζ = 0": [0, 0, 0, 56, 57, 57, 59, 64, 70, 71, 86, 89, 89, 102, 106, 113, 119, "…", 3442, 3444, 3444, 3445, 3446], "ζ = 1/4*": [24, 30, 39, 53, 57, 58, 61, 61, 64, 71, 85, 90, 90, 94, 108, 117, 118, "…", 3442, 3442, 3444, 3444, 3445, 3446], "ζ = 1/2": [42, 42, 51, 51, 53, 53, 61, 61, 73, 73, 80, 80, 91, 91, 113, 113, 124, 124, 140, 140, 155, 155, 169, 169, 171, 171, 207, 207, 212, 212, "…", 3377, 3377, 3434, 3434, 3442, 3442, 3444, 3444, 3445, 3445]}, "(0, ζ, 0)": {"ζ = 0": [0, 0, 0, 56, 57, 57, 59, 64, 70, 71, 86, 89, 93, 102, 106, 113, 124, "…", 3442, 3444, 3444, 3445, 3446], "ζ = 1/4*": [47, 51, 58, 61, 62, 69, 70, 76, 79, 83, 84, 90, 118, 130, 145, "…", 3442, 3443, 3446, 3447, 3447, 3447], "ζ = 1/2": [60, 60, 62, 62, 71, 71, 77, 77, 86, 86, 98, 98, 156, 156, 163, 163, 174, 174, 186, 186, 200, 200, 204, 204, 235, 235, 237, 237, 256, 256, "…", 3369, 3369, 3442, 3442, 3442, 3442, 3450, 3450, 3450, 3450]}, "(0, 0, ζ)": {"ζ = 0": [0, 0, 0, 56, 57, 57, 59, 64, 70, 71, 88, 89, 89, 102, 106, 119, 119, "…", 3442, 3444, 3444, 3446, 3446], "ζ = 1/4*": [19, 21, 26, 49, 52, 59, 61, 64, 67, 68, 90, 90, 90, 99, 108, "…", 3443, 3444, 3444, 3446, 3446], "ζ = 1/2": [36, 36, 38, 38, 49, 49, 63, 63, 66, 66, 91, 91, 95, 95, 113, 113, 121, 121, 148, 148, 158, 158, 176, 176, 187, 187, 202, 202, 214, 214, "…", 3376, 3376, 3435, 3435, 3443, 3443, 3444, 3444, 3446, 3446]}}, "density_of_states": {"bin_width_cm-1": 200, "percent_of_modes": [25, 26, 13, 11, 0, 0, 0, 6, 3, 0, 0, 0, 0, 0, 0, 0, 8, 8]}, "mean_frequency_cm-1": 944, "mean_frequency_by_element_cm-1": {"Rb": 79, "Li": 406, "N": 400, "H": 1567}, "debye_temperature_of_the_mean_frequency_K": 1811, "widest_gap_cm-1": 1726, "branch_groups": [{"branches": 68, "range_cm-1": [0, 703], "kinetic_energy_percent": {"N": 33, "H": 32, "Li": 18, "Rb": 18}}, {"branches": 4, "range_cm-1": [738, 806], "kinetic_energy_percent": {"H": 97}}, {"branches": 4, "range_cm-1": [1512, 1572], "kinetic_energy_percent": {"H": 92}}, {"branches": 4, "range_cm-1": [1596, 1619], "kinetic_energy_percent": {"H": 93}}, {"branches": 4, "range_cm-1": [3345, 3349], "kinetic_energy_percent": {"H": 95}}, {"branches": 4, "range_cm-1": [3368, 3377], "kinetic_energy_percent": {"H": 96}}, {"branches": 8, "range_cm-1": [3434, 3450], "kinetic_energy_percent": {"H": 92}}], "zero_point_energy_meV_per_atom": 175.6, "vibrational_free_energy_meV_per_atom": {"50 K": 175, "100 K": 173, "200 K": 165, "298 K": 150, "600 K": 77, "1000 K": -64}, "vibrational_entropy_J_per_K_mol_atoms": {"50 K": 1.8, "100 K": 5.2, "200 K": 11.7, "298 K": 17.1, "600 K": 28.8, "1000 K": 38.6}, "isochoric_heat_capacity_J_per_K_mol_atoms": {"50 K": 3.2, "100 K": 6.9, "200 K": 12.1, "298 K": 14.8, "600 K": 18.3, "1000 K": 20.4}, "isochoric_specific_heat_at_298_K_J_per_g_K": 0.952, "mean_on_site_force_constant_N_per_m": {"Rb": 41, "Li": 75, "N": 496, "H": 246}, "rms_displacement_along_one_axis_at_298_K_Å": {"Rb": 0.144, "Li": 0.132, "N": 0.137, "H": 0.228}, "rms_displacement_along_one_axis_at_0_K_Å": {"Rb": 0.054, "Li": 0.085, "N": 0.076, "H": 0.163}, "rms_displacement_by_axis_at_298_K_Å": {"Rb": {"a": 0.14, "b": 0.132, "c": 0.16}, "Li": {"a": 0.138, "b": 0.129, "c": 0.129}, "N": {"a": 0.137, "b": 0.137, "c": 0.138}, "H": {"a": 0.227, "b": 0.236, "c": 0.221}}}, "structure": {"cell": {"a": 7.62, "b": 3.788, "c": 11.358}, "sites": [["Rb", "4c", 0.1282, 0.25, 0.2412], ["Li", "4c", 0.3837, 0.25, 0.5004], ["N", "4c", 0.1158, 0.25, 0.9092], ["N", "4c", 0.1564, 0.25, 0.6087], ["H", "4c", 0.1247, 0.25, 0.8193], ["H", "4c", 0.2442, 0.25, 0.9354], ["H", "8d", 0.092, 0.0418, 0.5707]], "relaxed_in": "r²SCAN+rVV10", "starting_structure": "a calculated one from the Materials Project"}, "ground_state": {"method": "r²SCAN+rVV10", "program": "dft", "energy_above_hull_meV_per_atom": 0, "magnetic_order": "none"}, "notes_on_the_results": {"notes": ["The optical frequencies at Γ are without the shift of the longitudinal modes, which takes none above the highest.", "The zone's boundary is listed only where a wave doubles the cell. The softest mode there has 74% of its kinetic energy on Rb and 19% on N, and moves the atoms mostly along b. Rb moves furthest.", "The displacements are rough, since they rest on long waves that slide layers, chains or molecules past one another."]}, "run_times": {"this_property": ["r²SCAN+rVV10 single point (32 atoms, 48 k-points): 23 s on 4 vCPUs (AMD EPYC).", "r²SCAN+rVV10 single point, 123 runs: from 8 s (32 atoms, 48 k-points) to 22 s (64 atoms, 24 k-points) on 16 vCPUs (AMD EPYC), summing to 33 min.", "r²SCAN DFPT permittivity and Born charges with their ground state (32 atoms, 24 k-points, further k-points of its own for the field's response): 18 s on 16 vCPUs (AMD EPYC).", "phonopy, phonon spectrum and thermal properties from given force constants (32 atoms): 13 s on 4 vCPUs (Intel Xeon).", "phonopy, phonon density of states from given force constants (32 atoms): 2 s on 4 vCPUs (Intel Xeon).", "phonopy, phonon dispersion from given force constants (32 atoms): 2 s on 4 vCPUs (Intel Xeon).", "Together these used 8.9 vCPU-hours."]}}